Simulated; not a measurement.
{"formula": "GaN", "space_group": "F-43m", "property": "a first look at the phonon spectrum and its stability", "method": {"name": "harmonic phonons in a learned potential, starting from the crystal as relaxed in r²SCAN", "program": "the learned potential PET-OMAD", "settings": {"potential": "PET-OMAD"}, "run_in": "PET-OMAD", "by_quantity": ["standard entropy: PET-OMAD, harmonic, on a structure that the potential relaxed and DFT didn't, at 298 K", "heat capacity: PET-OMAD, harmonic, at constant volume, on a structure that the potential relaxed and DFT didn't, at 298 K", "highest phonon at Γ without LO–TO splitting: PET-OMAD, harmonic, on a structure that the potential relaxed and DFT didn't"], "in_general": "The potential, and not DFT, relaxes the crystal. Force constants come from moving each atom in a supercell. A potential has no electric fields or spins, so the LO–TO splitting is missing. In PET-MAD, 14 of 217 non-magnetic crystals known at room temperature have imaginary modes, and nine in ten of the stable ones' entropies lie within 8% of measured ones (CRC Handbook; Robie and Hemingway, 1995). The potential gives the forces, and no DFT is run. Our own scripts relax the crystal, and find the force constants and frequencies at the calculated wavevectors. phonopy interpolates, and the scripts sum over its modes."}, "notes": ["Dispersion: every mode's frequency in cm⁻¹ along three lines from Γ, in the reciprocal axes of the conventional cell, up to the wave that doubles the primitive cell. A point with * is interpolated."], "structure": {"cell": {"a": 4.498}, "sites": [["Ga", "4a", 0, 0, 0], ["N", "4c", 0.25, 0.25, 0.25]], "relaxed_in": "r²SCAN", "starting_structure": "a calculated one from the Open Quantum Materials Database"}, "values": {"has_no_imaginary_phonon_by_a_learned_potential": true, "lowest_optical_phonon_at_Γ_(negative_if_imaginary)_by_a_learned_potential_in_cm⁻¹": 531, "highest_phonon_at_Γ_without_the_LO_shift_by_a_learned_potential_in_cm⁻¹": 531, "lowest_phonon_among_the_waves_that_double_the_cell_(negative_if_imaginary)_by_a_learned_potential_in_cm⁻¹": 131, "most_imaginary_phonon_(negative_or_0_if_there_is_none)_by_a_learned_potential_in_cm⁻¹": 0, "top_of_the_phonon_spectrum_by_a_learned_potential_in_cm⁻¹": 702, "mean_phonon_frequency_by_a_learned_potential_in_cm⁻¹": 404, "ratio_of_the_lowest_phonon_gap's_upper_edge_to_its_lower_(1_if_there_is_no_gap)_by_a_learned_potential": 1.59, "zero-point_energy_by_a_learned_potential_in_meV_per_atom": 75.1, "vibrational_entropy_at_298_K_by_a_learned_potential_in_J/(K·mol_of_atoms)": 16.8, "harmonic_heat_capacity_at_298_K_by_a_learned_potential_in_J/(K·mol_of_atoms)": 17.9}, "notes_on_the_results": {"notes": ["Harmonic phonons in the learned potential PET-OMAD, which learned PBEsol, from moving each atom in a supercell at least 15 Å across. The potential itself relaxed the crystal, to 11.37 Å³ per atom, and every value here is for that structure, which DFT didn't relax. The potential has no electric fields, so a polar insulator's LO–TO splitting is missing, and the top of its spectrum may be too low.", "Stability: no mode is imaginary at the wavevectors that were calculated, and the interpolation finds none between them, though it can miss a weak instability to a uniform strain.", "At Γ the optical modes are at 531 (×3) cm⁻¹. The whole spectrum's top is 702 cm⁻¹.", "On the zone's boundary, where a wave doubles the cell, the lowest mode at each point is 131 cm⁻¹ at L and 183 cm⁻¹ at X. The softest has 88% of its kinetic energy on Ga and 12% on N, and moves the atoms mostly across the wavevector. Ga moves furthest.", "Branches, with each element's share of their kinetic energy: 3 from 0 to 333 cm⁻¹ (93% Ga); 3 from 531 to 702 cm⁻¹ (93% N). The gap between them is 198 cm⁻¹ wide, and the frequency of its upper edge is 1.59 times that of its lower edge.", "The mean frequency is 404 cm⁻¹. By element it is 234 for Ga and 574 for N. At 298 K the root-mean-square displacement along one axis is 0.060 Å for Ga and 0.064 Å for N.", "The zero-point energy is 75.1 meV per atom, and the vibrational free energy, with it, is 53 meV per atom at 298 K, −24 at 600 K and −180 at 1000 K. At 298 K the entropy is 16.8 and the heat capacity at constant volume 17.9 J/(K·mol of atoms), which is 72% of 3R. These leave out anharmonicity, thermal expansion and any part of the electrons or spins.", "Along (ζ, 0, 0), ζ = 0: 0 (×3), 531 (×3); ζ = 1/4*: 93 (×2), 114, 548 (×2), 633; ζ = 1/2: 142 (×2), 227, 563 (×2), 686; ζ = 3/4*: 172 (×2), 305, 579 (×2), 668; ζ = 1: 183 (×2), 333, 584 (×2), 657.", "Along (ζ, ζ, 0), ζ = 0: as above; ζ = 1/4: 80, 117, 178, 536, 554, 690; ζ = 1/2: 142, 204, 274, 553, 601, 664; ζ = 3/4: 174, 227, 304, 575, 613, 652; ζ = 1: 183 (×2), 333, 584 (×2), 657.", "Along (ζ, ζ, ζ), ζ = 0: as above; ζ = 1/8*: 65 (×2), 121, 537 (×2), 629; ζ = 1/4*: 103 (×2), 222, 548 (×2), 694; ζ = 3/8*: 123 (×2), 304, 551 (×2), 667; ζ = 1/2: 131 (×2), 329, 551 (×2), 665."]}, "run_times": {"this_calculation": ["The learned potential PET-OMAD, relaxation, and finite-displacement phonons in a supercell (256 atoms, 12 displacements): 15 s on 4 vCPUs (AMD EPYC).", "phonopy, phonon spectrum and thermal properties from given force constants (2 atoms): 2 s on 4 vCPUs (Intel Xeon).", "phonopy, phonon dispersion from given force constants (2 atoms): 1 s on 4 vCPUs (Intel Xeon).", "Together these used 72 vCPU-seconds."]}}